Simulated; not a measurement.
{"formula": "Mg3Pd2Ga", "space_group": "Fd-3m", "property": "electric field gradients and quadrupole couplings", "method": {"name": "r²SCAN", "program": "our DFT code", "known_error": "In our tests on 74 crystals, 83 quadrupole couplings of various elements lay typically 10% from the measured ones, and within 25% four times in five, though small ones can be far off."}, "notes": ["The gradients are for atoms at rest. Vzz is the tensor's principal value of largest size. A coupling is the size of eQVzz/h, for the isotope's tabulated quadrupole moment Q (Stone, IAEA, INDC(NDS)-0833, 2021).", "The gradient at Pd is what is left of large parts that cancel. In our repeats of gradients over 0.3 × 10²¹ V/m² that passed our other checks, our DFT code's and VASP's sizes differed by over a quarter at 3 of 36 sites of Pd and 12 of 55 of Pt."], "caution": "Some of these results are doubtful; see the notes after them.", "values": {"sites": {"Mg": {"Vzz_1e21_V_per_m2": -1.8, "asymmetry": 0.27, "isotope": "25Mg", "quadrupole_coupling_size_MHz": 8.65, "highest_NQR_line_MHz": 2.56}, "Pd": {"Vzz_1e21_V_per_m2": -5.84, "asymmetry": 0.0, "isotope": "105Pd", "quadrupole_coupling_size_MHz": 93.3, "highest_NQR_line_MHz": 28.0}, "Ga": {"Vzz_1e21_V_per_m2": -4.7, "asymmetry": 0.0, "Vzz_axis": "along ⟨111⟩", "isotope": "69Ga", "quadrupole_coupling_size_MHz": 19.4, "highest_NQR_line_MHz": 9.71}}}, "structure": {"origin_choice": 2, "cell": {"a": 11.846}, "sites": [["Mg", "48f", 0.4299, 0.125, 0.125], ["Pd", "32e", 0.2137, 0.2137, 0.2137], ["Ga", "16c", 0, 0, 0]], "relaxed_in": "r²SCAN", "starting_structure": "a guess, made by putting other elements into another crystal's structure, and relaxing or resizing it with learned potentials"}, "ground_state": {"method": "r²SCAN", "program": "our DFT code", "energy_above_hull_meV_per_atom": 0, "magnetic_order": "none"}, "notes_on_the_results": {"notes": ["Among the atoms of Ga, Vzz lies along 4 different directions.", "By Löwdin's projections, Ga's p orbital along the axis of Vzz holds 0.89 electrons, and the two across it 0.97 each on average. These counts move charge from anions to cations, so they compare only between sites with like neighbours, and to about 0.03 electron. In our tests an imbalance of under 0.2 electron followed the gradient poorly.", "At Mg and Pd, a coarser mesh of k-points may change the gradient by up to a quarter, or by 0.04 × 10²¹ V/m² where it is small."]}, "run_times": {"this_property": ["Our DFT code, r²SCAN single point with electric field gradients (24 atoms, 8×8×8 k-mesh): 19 s on 16 vCPUs (Intel Xeon).", "Our DFT code, r²SCAN single point with electric field gradients (24 atoms, 6×6×6 k-mesh): 39 s on 4 vCPUs (Intel Xeon).", "Our DFT code, r²SCAN single point (24 atoms, 6×6×6 k-mesh): 37 s on 4 vCPUs (Intel Xeon).", "Together these used 10 vCPU-minutes."]}}